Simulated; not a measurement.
{"formula": "CuGaS2", "space_group": "I-42d", "property": "relaxed structure and ground state", "method": {"name": "r²SCAN", "program": "VASP 6.6.1", "in_general": "The crystal is relaxed with density functional theory in VASP, a plane-wave PAW code, using r²SCAN, a meta-GGA functional, with spin. DFT starts from a learned potential's guess (PET-MAD or PET-OMat) where that lies near the starting structure, and from the starting structure too where the guess goes far. A few collinear magnetic orders are tried wherever a moment survives, and the relaxation keeps the starting symmetry unless such an order lowers it. All this is at 0 K, for perfectly ordered crystals, without zero-point energy, spin–orbit coupling, a Hubbard U or long-range dispersion forces. VASP gives the energies, forces and stresses, and our own optimiser moves the atoms and the cell, with the stress corrected for the finite cutoff."}, "structure": {"cell": {"a": 5.316, "c": 10.512}, "sites": [["Cu", "4a", 0, 0, 0], ["Ga", "4b", 0, 0, 0.5], ["S", "8d", 0.2497, 0.25, 0.125]], "relaxed_in": "r²SCAN", "starting_structure": "a measured one from the Crystallography Open Database", "before_relaxation": {"space_group": "I-42d", "cell": {"a": 5.347, "c": 10.474}, "sites": [["Cu", "4a", 0, 0, 0], ["Ga", "4b", 0, 0, 0.5], ["S", "8d", 0.2538, 0.25, 0.125]]}}, "values": {"volume_Å3_per_atom": 18.56, "density_g_per_cm3": 4.41, "formation_energy_eV_per_atom": -0.713, "cohesive_energy_eV_per_atom": 3.86, "band_gap_eV": 1.23, "least_direct_gap_eV": 1.23, "magnetic_order": "none"}, "measured": ["Measured at an unlisted temperature: a = 5.347 Å and c = 10.474 Å (Abrahams and Bernstein, The Journal of Chemical Physics, 1973; COD 9009886). The relaxed volume is 0.8% smaller. In the measured cell, the relaxed fractional coordinates put every atom within 0.03 Å of its measured place."], "notes_on_the_results": {"notes": ["Relaxed CuGaS₂: space group I-42d, 8 atoms in the primitive cell, 18.56 Å³ per atom, 4.41 g/cm³", "Neighbours: Cu has 4 S at 2.29 Å [CuS₄ tetrahedron]. Ga has 4 S at 2.29 Å [GaS₄ tetrahedron]. S has 2 Cu at 2.29 Å and 2 Ga at 2.29 Å. The shortest Cu–Cu distance is 3.74 Å, Cu–Ga 3.74 Å and Ga–Ga 3.74 Å.", "Formation energy: −0.713 eV per atom, from fcc Cu (space group Fm-3m), α-Ga (space group Cmce) and orthorhombic S₈ (space group Fddd).", "Magnetism: no moments survive from a start with parallel spins.", "Band gap (r²SCAN): 1.23 eV, direct, at Γ."]}, "run_times": {"this_calculation": ["VASP, r²SCAN single point, 2 runs (8 atoms): 77 s (32 k-points, spin-polarised, light settings) and 1.8 min (147 k-points) on 4 vCPUs (Intel Xeon).", "The learned potential PET-OMat, finite-difference Hessian to precondition DFT's relaxation (8 atoms): 7 s on 4 vCPUs (AMD EPYC).", "VASP, r²SCAN relaxation (8 atoms, 32 k-points, 5 steps): 4.7 min on 4 vCPUs (Intel Xeon).", "VASP, r²SCAN single point with band energies (8 atoms, 75 k-points, bands at 64 k-points): 4.0 min on 4 vCPUs (Intel Xeon).", "Together these used 48 vCPU-minutes."]}}